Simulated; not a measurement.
{"material": "amorphous Hf₄₀Al₃₁Ta₂₉ oxide", "family": "amorphous high-κ oxides", "design": {"base": "Al", "second": "Ta", "second_percent": 29, "third": "Hf", "third_percent": 40, "fourth": null, "fourth_percent": 0, "nitrogen": 0}, "nominal_atomic_percent": {"Al": 10.37, "Hf": 13.38, "O": 66.56, "Ta": 9.7}, "method": "One cell of this glass, which learned potentials quenched from the melt and DFT then relaxed. One cell's values scatter about the glass's. Springs kept the hot anions from pairing. So fast a quench leaves more disorder than a real glass has, and the composition may really crystallise or unmix. VASP then calculated the cells in r²SCAN+rVV10 at one k-point, without spin. A cell counts as relaxed if no force is over 0.15 eV/Å. A learned potential proposes how the ions follow a strain or a field, and directions in which it slides are pinned. That can leave one cell's modulus a fifth too high. The moduli are Voigt's averages, an upper bound. Neighbours are counted within 1.32 times the cation's usual distance to its three nearest anions, and their means are over the cations. The mean bond length averages each kind of bond's median. The formation energy is from the elements' crystals and molecules, whose runs had their own cutoff and k-meshes, with no correction. The electrons' responses are plain r²SCAN's. The spectrum is of independent electrons on a finer mesh, with the empty bands raised by HSE06's shift. Tauc's line is fitted where α is 30,000 to 200,000 per cm, and no gap is given where it ends well below the cells' lowest transitions. The index is at 633 nm, from ε∞ in a finite field, with that spectrum's dispersion.", "check_against_measurements": {"summary": "Against measurements on dense films and bulk glasses of oxides and oxynitrides, this method's mean error, and its root-mean-square error in a change, were: density 1% low and 5% (45 cases); Young's modulus 18% low and 21% (29 cases); index 1% high and 3% (34 cases); dielectric constant κ 3% low and 37% (76 cases); Tauc gap 13% low and 23% (31 cases, and 1 with no value). Over amorphous materials of all sorts, they were 1% high and 2% for 50 bond lengths, and 1% high and 13% for 53 coordination numbers. No formation energy or thermal conductivity was compared.", "properties": {"density": {"bar": "met", "least_change_taken_as_resolved": "12%"}, "Young's modulus": {"bar": "missed, with an error in a change of 21% (23% among films), against a bar of 11% and 64% for predicting no change", "least_change_taken_as_resolved": "26%"}, "refractive index": {"bar": "missed, with an error in a change of 4.1% among films, against a bar of 3.5% and 19% for predicting no change", "least_change_taken_as_resolved": "7%"}, "dielectric constant κ": {"bar": "missed, with an error in a change of 37% (45% among films), against a bar of 15% and 90% for predicting no change", "least_change_taken_as_resolved": "57%"}, "Tauc gap": {"bar": "missed, with an error in a change of 23%, against a bar of 9% and 39% for predicting no change", "least_change_taken_as_resolved": "26%"}, "mean bond length": {"bar": "missed, with an error in a change of 2.7% among films, against a bar of 2% and 22% for predicting no change", "least_change_taken_as_resolved": "4%"}, "mean coordination number": {"bar": "missed, with an error in a change of 13% (15% among films), against a bar of 10% and 69% for predicting no change", "least_change_taken_as_resolved": "17%"}}}, "atoms_in_the_cell": {"Al": 11, "Hf": 14, "O": 67, "Ta": 9}, "density_g_per_cm3": 7.936, "youngs_modulus_gpa": 133.256, "mean_coordination": 6.118, "mean_bond_length_angstrom": 2.013, "formation_energy_ev_per_atom": -3.39, "bulk_modulus_gpa": 137.019, "shear_modulus_gpa": 49.8, "failures": [], "structure_from_the_learned_potential": {"cubic_cell_side_angstrom": 10.503, "positions_angstrom": {"Al": [[10.267, 0.978, 5.103], [5.591, 5.836, 8.522], [7.72, 8.311, 9.11], [7.289, 8.344, 3.63], [4.917, 9.962, 2.739], [2.442, 1.209, 3.63], [2.213, 9.486, 7.99], [8.469, 7.043, 1.382], [3.119, 5.643, 0.04], [8.73, 6.198, 7.863], [2.201, 1.291, 6.553]], "Hf": [[1.276, 3.974, 4.831], [6.967, 4.851, 2.269], [4.991, 2.335, 0.986], [2.379, 10.122, 0.388], [0.014, 1.734, 1.752], [10.427, 9.191, 2.617], [7.819, 0.227, 0.968], [10.072, 0.493, 9.129], [1.764, 6.544, 2.664], [8.343, 3.724, 10.172], [5.098, 7.65, 0.923], [1.892, 6.203, 7.759], [7.364, 1.622, 4.069], [2.636, 9.06, 5.155]], "O": [[0.475, 3.004, 8.622], [4.11, 9.543, 1.224], [6.737, 6.553, 1.089], [6.15, 0.964, 10.261], [8.195, 8.913, 2.103], [3.609, 7.329, 4.625], [1.333, 5.822, 0.777], [5.611, 1.297, 7.685], [7.902, 6.584, 3.145], [8.939, 8.032, 4.727], [1.477, 0.313, 4.997], [6.422, 7.739, 5.224], [2.356, 7.154, 9.533], [2.793, 4.697, 3.529], [1.563, 8.438, 1.256], [8.367, 9.975, 9.561], [7.176, 6.548, 8.73], [0.317, 5.565, 3.836], [1.111, 1.165, 10.297], [0.037, 6.335, 8.535], [8.054, 5.921, 6.206], [0.702, 2.311, 6.124], [8.811, 8.019, 7.607], [0.864, 2.396, 3.505], [1.014, 3.304, 0.858], [8.805, 2.091, 5.359], [3.701, 10.297, 3.909], [4.679, 6.573, 7.183], [3.666, 9.701, 9.106], [9.495, 10.272, 6.282], [1.609, 0.339, 2.217], [6.204, 8.824, 10.081], [8.133, 4.233, 3.849], [3.281, 10.281, 6.663], [3.551, 6.57, 1.647], [8.782, 1.643, 7.955], [3.67, 3.873, 0.49], [4.706, 6.236, 9.943], [7.218, 10.114, 4.623], [5.6, 4.071, 8.141], [8.389, 1.828, 2.269], [2.449, 4.686, 9.07], [3.03, 2.449, 5.075], [9.029, 7.547, 10.238], [1.299, 8.237, 3.823], [8.745, 5.0, 1.079], [3.146, 2.425, 7.698], [5.71, 8.4, 2.791], [1.159, 0.416, 7.77], [9.096, 1.925, 10.493], [3.468, 1.483, 10.426], [10.005, 4.499, 5.883], [3.704, 2.158, 2.677], [2.101, 5.057, 6.23], [6.143, 0.641, 2.303], [1.959, 8.089, 6.907], [9.742, 0.245, 3.6], [5.444, 5.385, 3.66], [5.692, 2.355, 5.147], [8.692, 4.404, 8.299], [6.633, 9.342, 7.628], [4.605, 4.476, 5.738], [5.9, 3.156, 2.757], [9.918, 10.353, 0.985], [0.932, 9.178, 9.442], [10.187, 7.239, 1.873], [6.537, 3.673, 0.427]], "Ta": [[4.825, 2.878, 6.965], [8.136, 9.093, 6.157], [4.378, 3.594, 3.94], [2.136, 2.943, 9.935], [0.532, 7.355, 10.36], [9.716, 3.043, 7.228], [8.98, 5.723, 4.624], [5.059, 6.466, 5.332], [5.496, 10.306, 8.841]]}}, "structure_relaxed_by_dft": {"cubic_cell_side_angstrom": 10.477, "positions_angstrom": {"Al": [[10.285, 1.042, 5.066], [5.579, 5.838, 8.479], [7.703, 8.317, 9.044], [7.27, 8.293, 3.611], [4.917, 9.924, 2.748], [2.461, 1.193, 3.647], [2.202, 9.453, 8.003], [8.423, 7.034, 1.351], [3.107, 5.617, 0.055], [8.722, 6.206, 7.807], [2.214, 1.285, 6.573]], "Hf": [[1.305, 3.971, 4.836], [6.97, 4.804, 2.196], [4.969, 2.314, 0.967], [2.342, 10.08, 0.428], [10.471, 1.693, 1.788], [10.337, 9.132, 2.681], [7.795, 0.211, 0.946], [10.044, 0.538, 9.092], [1.781, 6.541, 2.663], [8.32, 3.65, 10.063], [5.076, 7.64, 0.896], [1.91, 6.192, 7.764], [7.361, 1.655, 4.042], [2.635, 9.027, 5.161]], "O": [[0.405, 2.936, 8.651], [4.091, 9.514, 1.245], [6.709, 6.523, 1.059], [6.11, 0.949, 10.215], [8.147, 8.871, 2.087], [3.603, 7.305, 4.588], [1.343, 5.797, 0.794], [5.607, 1.306, 7.645], [7.885, 6.538, 3.111], [8.951, 8.086, 4.626], [1.494, 0.314, 5.022], [6.441, 7.741, 5.207], [2.351, 7.141, 9.543], [2.796, 4.687, 3.527], [1.537, 8.398, 1.303], [8.359, 9.959, 9.523], [7.159, 6.562, 8.66], [0.339, 5.546, 3.821], [1.08, 1.142, 10.321], [0.038, 6.324, 8.499], [8.042, 5.93, 6.14], [0.724, 2.32, 6.158], [8.812, 8.022, 7.549], [0.838, 2.357, 3.579], [1.01, 3.281, 0.924], [8.802, 2.128, 5.38], [3.718, 10.269, 3.935], [4.665, 6.586, 7.144], [3.639, 9.655, 9.121], [9.489, 10.313, 6.277], [1.613, 0.334, 2.252], [6.203, 8.819, 10.041], [8.12, 4.175, 3.806], [3.305, 10.25, 6.686], [3.561, 6.546, 1.647], [8.646, 1.718, 8.005], [3.669, 3.859, 0.492], [4.683, 6.226, 9.893], [7.202, 10.134, 4.614], [5.586, 4.08, 8.108], [8.357, 1.834, 2.254], [2.4, 4.665, 9.075], [3.056, 2.445, 5.095], [8.992, 7.545, 10.196], [1.287, 8.212, 3.846], [8.717, 4.941, 0.994], [3.137, 2.428, 7.711], [5.693, 8.358, 2.788], [1.17, 0.419, 7.781], [9.076, 1.873, 0.018], [3.428, 1.464, 10.421], [9.991, 4.499, 5.851], [3.696, 2.154, 2.685], [2.123, 5.015, 6.26], [6.13, 0.635, 2.288], [1.95, 8.072, 6.902], [9.708, 0.284, 3.598], [5.453, 5.357, 3.625], [5.7, 2.372, 5.113], [8.661, 4.428, 8.227], [6.633, 9.326, 7.585], [4.617, 4.488, 5.714], [5.902, 3.13, 2.719], [9.884, 10.287, 1.034], [0.917, 9.151, 9.441], [10.138, 7.192, 1.854], [6.526, 3.622, 0.385]], "Ta": [[4.799, 2.882, 6.933], [8.134, 9.122, 6.11], [4.396, 3.59, 3.913], [2.096, 2.92, 9.944], [0.511, 7.338, 10.357], [9.647, 3.035, 7.176], [8.971, 5.68, 4.563], [5.071, 6.455, 5.291], [5.457, 10.281, 8.786]]}}, "run_times": ["melt and quench on the learned potential PET-MAD-S 1.6 (with VASP's single points, to correct its pressure), 6 runs (99 to 101 atoms): 3,480 to 7,638 s each on 4 vCPUs (AMD EPYC, Intel Xeon).", "r²SCAN+rVV10 relaxation in VASP, 6 runs (99 to 101 atoms): 284 to 889 s each on 16 vCPUs (AMD EPYC, Intel Xeon).", "r²SCAN response to a field in VASP, 4 runs (99 to 101 atoms): 1,167 to 2,061 s each on 16 vCPUs (AMD EPYC).", "r²SCAN+rVV10 force constants in VASP, 4 runs (99 to 101 atoms): 542 to 781 s each on 16 vCPUs (AMD EPYC, Intel Xeon).", "r²SCAN+rVV10 elastic constants in VASP, 6 runs (99 to 101 atoms): 642 to 1,543 s each on 16 vCPUs (AMD EPYC, Intel Xeon).", "HSE06 levels in VASP, 4 runs (99 to 101 atoms): 144 to 294 s each on 16 vCPUs (AMD EPYC, Intel Xeon).", "r²SCAN optical spectrum in VASP, 4 runs (99 to 101 atoms): 393 to 650 s each on 16 vCPUs (AMD EPYC, Intel Xeon)."]}